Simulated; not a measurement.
{"formula": "PdCu4Au", "space_group": "F-43m", "property": "optical response and colour of a metal", "method": {"name": "r²SCAN", "program": "dft", "known_error": "In our tests on 21 metals, its reflectance near 633 nm missed the measured one by 4 percentage points in the median, but by 19 to 28 in copper, TiN and AuAl₂, and in an earlier test by 38 in VN."}, "notes": ["The spectrum is that of independent particles, without local fields or spin–orbit coupling. The free electrons' damping isn't calculated, but taken as 0.1 eV. The transitions between bands are smeared by 0.1 eV, and their lifetimes, which would smooth peaks and dips, are left out.", "A reflectance is a flat surface's at normal incidence, and the colour is that of its mirror reflection in daylight. They and ε are means over polarisations. The film is free-standing and has that mean ε, and the sunlight is AM1.5G. The sphere is far smaller than the wavelength, and a value for a range is a mean over photon energy.", "r²SCAN puts the filled d bands of Cu too high, so any transitions from them begin too low, in a true metal by some tenths of an eV.", "The lowest plasmon is taken as the first energy at which ε₁ rises through zero with an ε₂ under 2, or under 5 if that zero is sharp."], "values": {"unscreened_plasma_energy_of_free_electrons_eV": 6.68, "lowest_plasmon_eV": null, "interband_onset_eV": null, "reflectance_percent": {"450 nm": 61, "550 nm": 67, "633 nm": 62, "650 nm": 61}, "permittivity_at_633_nm": {"ε1": -6.0, "ε2": 25}, "interband_ε2": {"0.5 eV": 35, "0.75 eV": 25, "1 eV": 14, "1.25 eV": 7.8, "1.5 eV": 21, "2 eV": 24, "3 eV": 9.7, "5 eV": 3.5}, "plasmonic_quality_−ε1/ε2_at_633_nm": 0.24, "colour_CIELAB": {"L*": 85, "a*": -5, "b*": 4, "C*": 7}, "sunlight_absorbed_by_an_opaque_piece_percent": 32, "daylight_through_a_10_nm_film_percent": 20, "absorption_of_a_small_sphere_in_water_um2_per_um3": {"400 to 700 nm": 17, "700 to 1350 nm": 5.8}, "mean_interband_ε2_from_800_to_2500_nm": 19}, "structure": {"cell": {"a": 6.788}, "sites": [["Pd", "4a", 0, 0, 0], ["Cu", "16e", 0.6252, 0.6252, 0.6252], ["Au", "4c", 0.25, 0.25, 0.25]], "relaxed_in": "r²SCAN", "starting_structure": "a calculated one from the Alexandria database"}, "ground_state": {"method": "r²SCAN", "program": "dft", "energy_above_hull_meV_per_atom": 68, "magnetic_order": "none"}, "notes_on_the_results": {"notes": ["The mean ε₁ first rises through zero at 7.20 eV, but with an ε₂ of 2.1 that is too damped to count as a plasmon. With such a loss a zero counts only if its width is under a fifth of its energy, and this one's width is 1.84 eV. The mean ε has no plasmon up to 24 eV.", "Up to 8 eV, the mean ε₂ of the transitions between bands has a local peak of 24 at 2.0 eV. It is already over 1 at 0.3 eV, the lowest energy that is looked at, so no onset is given.", "Between 0.5 and 5 eV, a small sphere of it in water absorbs with its most prominent peak at 1.32 eV, where its cross-section for each volume is 11 μm² per μm³ and ε is −7.1 + 12i. By 5 eV that cross-section has risen further, to 144. The sphere's plasmon needs ε₁ near −3.5 and a small ε₂."]}, "run_times": {"this_property": ["r²SCAN single point with independent-particle optics (6 atoms, 9×9×9 k-mesh, 89 bands, k·p interpolation between the k-points): 39 s on 4 vCPUs (Intel Xeon)."]}}